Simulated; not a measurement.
{"formula": "La8Rh3IrAu4", "space_group": "R-3m", "property": "Bader charges", "method": {"name": "r²SCAN, with Bader's analysis of the density", "program": "our DFT code", "known_error": "In our tests on over 100 crystals, our DFT code's and VASP's mean charges of an element differed by 0.01 e in the median, and by about 0.3 e at most, in perchlorates, where our DFT code's match a calculation with all the electrons."}, "notes": ["A Bader charge is not an oxidation state: in a salt it's usually smaller, and in an alloy it also counts how the atoms share the space.", "Our own script averages the atoms' charges, and gives any maximum of the density on a bond between two like atoms of a non-metal or metalloid to those atoms.", "Electrons between the atoms, as in an electride, count as an atom's unless the density has a maximum there.", "The values leave out spin–orbit coupling."], "structure": {"cell": {"a": 8.424, "c": 21.677}, "sites": [["La", "6c", 0, 0, 0.2397], ["La", "18h", 0.1661, 0.8339, 0.573], ["Rh", "9d", 0.5, 0, 0.5], ["Ir", "3b", 0, 0, 0.5], ["Au", "3a", 0, 0, 0], ["Au", "9e", 0.5, 0, 0]], "relaxed_in": "r²SCAN", "starting_structure": "a calculated one from the Alexandria database"}, "values": {"mean_charges_e": {"La": 1.44, "Rh": -1.62, "Ir": -1.82, "Au": -1.2}, "mean_basin_volumes_Å3": {"La": 22.9, "Rh": 30.0, "Ir": 31.9, "Au": 34.6}}, "ground_state": {"method": "r²SCAN", "program": "our DFT code", "energy_above_hull_meV_per_atom": 39, "magnetic_order": "none"}, "run_times": {"this_property": ["Our DFT code, r²SCAN single point with Bader charges (16 atoms, 8×8×8 k-mesh): 48 s on 16 vCPUs (Intel Xeon)."]}}